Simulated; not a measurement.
{"material": "amorphous Si₀.₉Ga₀.₁O₁.₆₇N₀.₁₉ on monolayer MoTe₂", "family": "amorphous insulators on monolayer channels", "design": {"channel": "MoTe2", "host": "Si", "guest": "Ga", "share": 0.1, "nitrogen": 0.1}, "what": "one cell of amorphous Si₀.₉Ga₀.₁O₁.₆₇N₀.₁₉", "formula": "Ga4N8O68Si37", "method": "Quenched from the melt with the learned potential PET-MAD, which also gave the vibrations, and relaxed with its cell in r²SCAN (our DFT code). The gap with vibrations is from one snapshot, so its difference from the gap at rest is noisy. A gap is at Γ. It passes over one filled level for every 20 anions, and up to as many empty ones that are spread over fewer than ten atoms. The optical permittivity is from r²SCAN in VASP.", "check_against_measurements": {"summary": "This method failed its check, against 20 barriers for holes by photoemission on MoS₂ and WS₂ of one or more layers. A change of insulator was 1.31 eV off (root mean square), where 0.5 was allowed and predicting no change gives 1.28. The values were 1.0 eV off, and the worst, one each of TiO₂ and ZnO, 2.5 eV. Three changes of channel on silica were 0.95 eV off, against 0.57. Six conduction edges by internal photoemission were from 0.4 eV too low to 1.4 eV too high. These figures are from before hydrogen was tethered to the anions in the melt. The channel's gap, which the barrier for electrons subtracts, is unchecked, as are the density, the permittivity and the bonds.", "properties": {}}, "caveats": ["By our own rule, a cell is partly crystallised if its cations' strongest Bragg peak is over half a perfect crystal's. Glassy ones have 0.15 to 0.4 of it, and some lie between.", "The hybrid's gaps of these glasses can miss those of real films by about 2 eV either way. Silica's is 9.9 eV against a measured 8.9 (Afanas'ev and Stesmans, 2000)."], "quench_ps": 13.8, "partly_crystallised": false, "density_g_cm3": 2.431, "optical_permittivity_zz": 2.331, "gap_ev": {"r2scan": 4.759, "hse06": 5.919, "dielectric_dependent_pbe0": 8.529, "dielectric_dependent_pbe0_with_vibrations": 8.37}, "cations": {"Ga": {"anions_around": 3.75, "median_bond_angstrom": 1.818}, "Si": {"anions_around": 4.0, "median_bond_angstrom": 1.626}}, "largest_force_left_ev_angstrom": 0.043, "structure_from_learned_potential": {"lattice_angstrom": [[11.978, 0.0, 0.0], [0.0, 11.978, 0.0], [0.0, 0.0, 11.978]], "sites_fractional": [["N", 0.5641, 0.353, 0.0379], ["O", 0.3826, 0.1344, 0.7755], ["N", 0.4093, 0.1444, 0.202], ["O", 0.0726, 0.4873, 0.379], ["N", 0.6577, 0.3455, 0.3836], ["O", 0.5353, 0.963, 0.2756], ["O", 0.9175, 0.7987, 0.712], ["Si", 0.2298, 0.1501, 0.5179], ["O", 0.4691, 0.557, 0.0649], ["O", 0.9048, 0.6761, 0.3664], ["O", 0.5399, 0.4637, 0.8361], ["N", 0.5142, 0.8947, 0.5004], ["O", 0.6191, 0.5969, 0.6866], ["O", 0.5542, 0.0785, 0.6709], ["Si", 0.0705, 0.5243, 0.6496], ["O", 0.9782, 0.4565, 0.5744], ["Si", 0.3841, 0.7816, 0.7781], ["Si", 0.2126, 0.8374, 0.9337], ["O", 0.045, 0.2839, 0.4398], ["O", 0.2627, 0.8092, 0.0529], ["O", 0.9897, 0.1295, 0.0706], ["Si", 0.4047, 0.1745, 0.344], ["Si", 0.3246, 0.2274, 0.1104], ["Si", 0.9787, 0.7817, 0.9971], ["Si", 0.5005, 0.0375, 0.1643], ["O", 0.7371, 0.546, 0.3047], ["Si", 0.5207, 0.9408, 0.9473], ["O", 0.1054, 0.1004, 0.5007], ["O", 0.5955, 0.6598, 0.9124], ["Si", 0.7078, 0.9921, 0.065], ["Si", 0.1264, 0.0353, 0.8296], ["Si", 0.9194, 0.6804, 0.7763], ["O", 0.2928, 0.0384, 0.5777], ["O", 0.1435, 0.9963, 0.1116], ["O", 0.7375, 0.9117, 0.1704], ["O", 0.0582, 0.1285, 0.2797], ["Ga", 0.9458, 0.7063, 0.2265], ["O", 0.2531, 0.2593, 0.5929], ["N", 0.0435, 0.7441, 0.1204], ["O", 0.7326, 0.3705, 0.9308], ["Si", 0.7985, 0.0859, 0.5075], ["O", 0.853, 0.0137, 0.6083], ["Si", 0.7349, 0.5633, 0.627], ["N", 0.1143, 0.9673, 0.7036], ["O", 0.5232, 0.4449, 0.2382], ["Ga", 0.451, 0.9927, 0.6071], ["O", 0.3107, 0.332, 0.7969], ["O", 0.7993, 0.0676, 0.9995], ["O", 0.6948, 0.0232, 0.4418], ["Si", 0.5184, 0.1356, 0.7873], ["Si", 0.9874, 0.4053, 0.4474], ["Si", 0.7581, 0.4126, 0.3027], ["Ga", 0.9617, 0.9345, 0.6744], ["O", 0.1457, 0.6921, 0.3646], ["O", 0.1938, 0.2106, 0.1367], ["O", 0.2906, 0.5358, 0.4224], ["O", 0.7333, 0.4294, 0.5954], ["Si", 0.551, 0.5941, 0.8021], ["O", 0.4315, 0.6635, 0.5439], ["O", 0.1723, 0.1636, 0.8286], ["Si", 0.219, 0.9228, 0.6202], ["Si", 0.7497, 0.3381, 0.4952], ["O", 0.1682, 0.894, 0.3006], ["O", 0.3539, 0.3602, 0.1252], ["O", 0.152, 0.4286, 0.6964], ["O", 0.2238, 0.9698, 0.8971], ["Si", 0.7711, 0.6538, 0.3809], ["Si", 0.298, 0.2084, 0.8509], ["O", 0.573, 0.2557, 0.8112], ["O", 0.2664, 0.7628, 0.835], ["O", 0.9075, 0.6993, 0.9119], ["O", 0.7457, 0.6342, 0.5118], ["O", 0.3317, 0.8002, 0.4141], ["Si", 0.5976, 0.3568, 0.8964], ["O", 0.4889, 0.1017, 0.4241], ["Si", 0.1982, 0.8125, 0.3981], ["O", 0.7674, 0.3679, 0.1737], ["Si", 0.3926, 0.537, 0.5125], ["O", 0.7004, 0.7573, 0.3259], ["O", 0.3422, 0.201, 0.978], ["Si", 0.6994, 0.4051, 0.0612], ["O", 0.4616, 0.8638, 0.8533], ["O", 0.9208, 0.9036, 0.0197], ["O", 0.8979, 0.1078, 0.4175], ["O", 0.9945, 0.0408, 0.8691], ["O", 0.5441, 0.0616, 0.8939], ["Si", 0.1614, 0.5757, 0.4296], ["O", 0.139, 0.6007, 0.5608], ["O", 0.6006, 0.7312, 0.1259], ["Si", 0.931, 0.0358, 0.992], ["O", 0.082, 0.8129, 0.9149], ["Si", 0.0988, 0.1135, 0.1519], ["O", 0.4506, 0.9599, 0.0634], ["O", 0.7606, 0.2127, 0.5465], ["N", 0.3522, 0.8518, 0.649], ["O", 0.6896, 0.5392, 0.0686], ["O", 0.6191, 0.0831, 0.1158], ["O", 0.3561, 0.4587, 0.6177], ["Si", 0.4703, 0.4291, 0.114], ["Si", 0.5679, 0.9884, 0.4056], ["Si", 0.7117, 0.7791, 0.1898], ["Si", 0.5276, 0.3938, 0.3625], ["O", 0.8182, 0.7119, 0.1446], ["Ga", 0.1568, 0.851, 0.1555], ["O", 0.156, 0.8573, 0.5206], ["N", 0.8561, 0.3827, 0.403], ["Si", 0.4157, 0.7944, 0.5186], ["O", 0.8241, 0.6004, 0.7209], ["O", 0.6468, 0.9045, 0.9788], ["O", 0.0298, 0.6038, 0.7488], ["Si", 0.5875, 0.6247, 0.044], ["Si", 0.0227, 0.1547, 0.4048], ["O", 0.2807, 0.1571, 0.3942], ["O", 0.5026, 0.487, 0.4558], ["Si", 0.27, 0.3702, 0.6736], ["O", 0.438, 0.6602, 0.7664], ["O", 0.4293, 0.303, 0.3711]]}, "structure_after_r2scan": {"lattice_angstrom": [[12.284, -0.229, -0.199], [-0.229, 11.874, -0.195], [-0.199, -0.195, 11.801]], "sites_fractional": [["N", 0.5574, 0.3622, 0.0333], ["O", 0.3765, 0.1268, 0.779], ["N", 0.4164, 0.1472, 0.2024], ["O", 0.0689, 0.4701, 0.3762], ["N", 0.6553, 0.3472, 0.3824], ["O", 0.5382, 0.9666, 0.2721], ["O", 0.9181, 0.7964, 0.7138], ["Si", 0.2267, 0.1419, 0.5106], ["O", 0.472, 0.5653, 0.0708], ["O", 0.91, 0.6819, 0.3715], ["O", 0.5337, 0.4747, 0.8311], ["N", 0.5059, 0.8918, 0.4964], ["O", 0.6263, 0.6066, 0.6899], ["O", 0.5424, 0.0838, 0.6658], ["Si", 0.0772, 0.5225, 0.6498], ["O", 0.9805, 0.4534, 0.5762], ["Si", 0.385, 0.7859, 0.7741], ["Si", 0.2149, 0.8357, 0.9361], ["O", 0.0292, 0.2731, 0.4503], ["O", 0.2623, 0.8105, 0.0589], ["O", 0.011, 0.1262, 0.0557], ["Si", 0.4063, 0.1717, 0.3474], ["Si", 0.3291, 0.2288, 0.1153], ["Si", 0.9855, 0.7762, 0.9959], ["Si", 0.5082, 0.045, 0.1634], ["O", 0.7396, 0.5501, 0.3072], ["Si", 0.5284, 0.9524, 0.9423], ["O", 0.1047, 0.0899, 0.4879], ["O", 0.5928, 0.6718, 0.9165], ["Si", 0.7144, 0.0009, 0.0714], ["Si", 0.1262, 0.0315, 0.8289], ["Si", 0.9255, 0.6769, 0.7738], ["O", 0.2856, 0.0319, 0.5711], ["O", 0.1558, 0.9969, 0.1251], ["O", 0.7465, 0.9234, 0.1771], ["O", 0.0476, 0.1316, 0.2732], ["Ga", 0.9484, 0.7118, 0.2301], ["O", 0.2462, 0.2539, 0.5909], ["N", 0.0432, 0.7394, 0.1217], ["O", 0.7198, 0.3799, 0.9259], ["Si", 0.7995, 0.0817, 0.5091], ["O", 0.854, 0.0157, 0.6138], ["Si", 0.7347, 0.5648, 0.6285], ["N", 0.115, 0.9632, 0.7002], ["O", 0.5253, 0.4486, 0.2429], ["Ga", 0.4405, 0.9927, 0.5997], ["O", 0.3117, 0.3289, 0.7979], ["O", 0.8117, 0.0663, 0.0065], ["O", 0.6894, 0.0205, 0.4481], ["Si", 0.51, 0.1399, 0.7844], ["Si", 0.9817, 0.3971, 0.4483], ["Si", 0.7538, 0.4154, 0.3031], ["Ga", 0.9593, 0.9367, 0.6829], ["O", 0.1475, 0.6727, 0.3565], ["O", 0.2034, 0.2126, 0.149], ["O", 0.287, 0.5165, 0.4156], ["O", 0.7284, 0.4295, 0.5951], ["Si", 0.5515, 0.6051, 0.7996], ["O", 0.4173, 0.662, 0.5374], ["O", 0.1712, 0.162, 0.8314], ["Si", 0.2148, 0.9154, 0.6189], ["Si", 0.7491, 0.3365, 0.4939], ["O", 0.1454, 0.8828, 0.3089], ["O", 0.3569, 0.3647, 0.1275], ["O", 0.1559, 0.4287, 0.7001], ["O", 0.2177, 0.97, 0.9038], ["Si", 0.7791, 0.6603, 0.386], ["Si", 0.2971, 0.2056, 0.852], ["O", 0.5557, 0.2672, 0.8007], ["O", 0.2738, 0.7663, 0.8367], ["O", 0.9112, 0.691, 0.911], ["O", 0.7514, 0.6385, 0.5164], ["O", 0.3205, 0.801, 0.4068], ["Si", 0.5869, 0.3679, 0.8906], ["O", 0.4865, 0.0989, 0.4284], ["Si", 0.1889, 0.799, 0.3975], ["O", 0.7594, 0.3729, 0.1699], ["Si", 0.3877, 0.5293, 0.5099], ["O", 0.714, 0.7667, 0.3345], ["O", 0.3409, 0.1991, 0.9813], ["Si", 0.6919, 0.4138, 0.0586], ["O", 0.4668, 0.8739, 0.845], ["O", 0.9313, 0.8996, 0.0156], ["O", 0.8936, 0.0911, 0.4146], ["O", 0.9922, 0.0298, 0.8567], ["O", 0.5523, 0.075, 0.892], ["Si", 0.1632, 0.559, 0.4244], ["O", 0.1482, 0.5905, 0.5579], ["O", 0.6076, 0.7426, 0.1335], ["Si", 0.9365, 0.0309, 0.9861], ["O", 0.0876, 0.8015, 0.9145], ["Si", 0.1071, 0.1143, 0.1539], ["O", 0.4579, 0.9681, 0.0559], ["O", 0.7678, 0.2124, 0.5435], ["N", 0.3472, 0.8514, 0.645], ["O", 0.6861, 0.5491, 0.0708], ["O", 0.6281, 0.0912, 0.1217], ["O", 0.3535, 0.4546, 0.6175], ["Si", 0.471, 0.4359, 0.1157], ["Si", 0.564, 0.987, 0.4078], ["Si", 0.7209, 0.7898, 0.1977], ["Si", 0.5289, 0.3954, 0.3667], ["O", 0.821, 0.723, 0.1502], ["Ga", 0.1569, 0.849, 0.1586], ["O", 0.151, 0.8367, 0.5234], ["N", 0.8513, 0.3817, 0.4019], ["Si", 0.4061, 0.7924, 0.5116], ["O", 0.8305, 0.5908, 0.7218], ["O", 0.6494, 0.9153, 0.9784], ["O", 0.0361, 0.609, 0.7444], ["Si", 0.5881, 0.6343, 0.0482], ["Si", 0.0147, 0.1446, 0.4022], ["O", 0.2834, 0.1506, 0.3904], ["O", 0.5016, 0.4892, 0.4624], ["Si", 0.2676, 0.3676, 0.6745], ["O", 0.4415, 0.667, 0.7598], ["O", 0.4318, 0.3023, 0.3784]]}, "run_times": ["r²SCAN and HSE06 on the channel in our DFT code, 2 runs (3 to 12 atoms): 17 to 235 s each on 16 vCPUs (AMD EPYC, Intel Xeon).", "melt, quench and vibrations of the glass with PET-MAD, 6 runs (117 atoms): 2,548 to 3,934 s each on 4 vCPUs (AMD EPYC).", "r²SCAN relaxation of the glass in our DFT code, 6 runs (117 atoms): 154 to 211 s each on 16 vCPUs (AMD EPYC).", "levels of the glass in our DFT code, once with HSE06 and twice with dielectric-dependent PBE0, 6 runs (117 atoms): 202 to 371 s each on 16 vCPUs (AMD EPYC).", "melt and quench of the film with PET-MAD, 16 runs (174 atoms): 1,606 to 3,369 s each on 4 vCPUs (AMD EPYC, Intel Xeon).", "relaxation of the sheet on the film with PET-MAD and D3, 16 runs (210 atoms): 471 to 1,171 s each on 4 vCPUs (AMD EPYC, Intel Xeon).", "r²SCAN+rVV10 relaxation of the stack in our DFT code, 16 runs (210 atoms): 83 to 332 s each on 16 vCPUs (AMD EPYC)."]}